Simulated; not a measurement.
{"formula": "PbYCuTe3", "space_group": "Cmcm", "property": "orbital make-up of the electronic states", "method": {"name": "r²SCAN+rVV10, with Löwdin's projections of the states", "program": "our DFT code", "known_error": "In our tests on 61 crystals, our DFT code and VASP agreed within 0.05 eV on a centre and 1 point on a share nine times in ten, but another choice of orbitals often changes a share by 10 to 60% of itself, and typically moves a centre by 0.1 eV, or by 0.3 for an early metal's d and 0.7 for a metal's p."}, "notes": ["Our DFT code projects the states on free atoms' orbitals, made orthogonal by Löwdin's method, and our own script averages over energy, so counts and shares are approximate.", "A shell's centre is the mean energy of the middle 80% of its filled states, over all its element's atoms, and its marks are the means around their 10% and 90% points. Its count includes its share of the bonds, so a formally empty shell has one too.", "The shares of the highest filled and the lowest empty state are means over any states that are degenerate with them. Those within 0.3 eV can differ, since a flatter band nearby can outweigh that state.", "The rest of the states lies in shells that aren't named, such as most elements' outer s, or in no orbital, as between the atoms. Most metals' empty p shells aren't projected on, so their neighbours' counts and shares take in part of that weight.", "The d shell of Y is wide enough to take in part of the neighbours' states, so its weight in the filled states can be too high.", "These states are calculated without spin–orbit coupling, which would split Pb 6p and Te 5p.", "The remaining notes are on the crystal's structure and ground state.", "r²SCAN+rVV10 puts Cu's and Ag's filled d levels too high, so such a compound's gap is typically 0.6 to 1.1 eV too narrow, and can close.", "With spin–orbit coupling a gap in r²SCAN+rVV10 is usually too narrow, so it needn't be nearer the real one than the gap without."], "values": {"filled_shells": {"Pb 6s": {"electrons_per_atom": 2.0, "centre_eV": -8.12, "lower_mark_eV": -10.3, "upper_mark_eV": -3.1}, "Pb 6p": {"electrons_per_atom": 1.6, "centre_eV": null, "lower_mark_eV": null, "upper_mark_eV": -1.5}, "Y 4d": {"electrons_per_atom": 2.0, "centre_eV": null, "lower_mark_eV": null, "upper_mark_eV": -1.0}, "Cu 3d": {"electrons_per_atom": 9.8, "centre_eV": -2.25, "lower_mark_eV": -3.2, "upper_mark_eV": -1.1}, "Te 5s": {"electrons_per_atom": 1.8, "centre_eV": -11.16, "lower_mark_eV": -11.8, "upper_mark_eV": -8.4}, "Te 5p": {"electrons_per_atom": 4.6, "centre_eV": -2.62, "lower_mark_eV": -4.5, "upper_mark_eV": -0.8}}, "shares_within_0.3_eV_of_the_valence_band_top_percent": {"Te 5p": 67, "Cu 3d": 22, "Y 4d": 4, "Pb 6p": 3, "Pb 6s": 1, "the rest": 2}, "shares_within_0.3_eV_of_the_conduction_band_bottom_percent": {"Pb 6p": 47, "Y 4d": 27, "Te 5p": 11, "Cu 3d": 2, "Te 5s": 1, "the rest": 12}, "shares_of_the_highest_filled_state_percent": {"Te 5p": 74, "Cu 3d": 24, "the rest": 2}, "shares_of_the_lowest_empty_state_percent": {"Pb 6p": 49, "Y 4d": 24, "Te 5p": 9, "Cu 3d": 2, "the rest": 15}}, "structure": {"cell": {"a": 4.27, "b": 14.411, "c": 11.209}, "sites": [["Pb", "4c", 0, 0.2386, 0.25], ["Y", "4a", 0, 0, 0], ["Cu", "4c", 0, 0.5299, 0.25], ["Te", "4c", 0, 0.9178, 0.25], ["Te", "8f", 0, 0.3565, 0.5663]], "relaxed_in": "r²SCAN+rVV10", "starting_structure": "a calculated one from the Open Quantum Materials Database"}, "ground_state": {"method": "r²SCAN+rVV10", "program": "our DFT code", "energy_above_hull_meV_per_atom": 22, "magnetic_order": "none"}, "notes_on_the_results": {"notes": ["Part of Pb 6p lies far down, among the s bands, which pull its lower mark down to −10.8 eV, and can pull its centre too, which comes out at −4.07 eV, so neither is given as a value.", "Part of Y 4d lies far down, among the s bands, which pull its lower mark down to −9.4 eV, and can pull its centre too, which comes out at −3.05 eV, so neither is given as a value.", "Energies are from the valence-band top, and states are counted down to −12 eV, or −17 for Pb 6s, Pb 6p, Y 4d, Te 5s and Te 5p. A shell may have gaps between its marks, so its centre is a mean and needn't be a level. Weight in a distant band can pull a mark far out, and the centre too."]}, "run_times": {"this_property": ["Our DFT code, r²SCAN+rVV10 single point with density of states (12 atoms, 147 k-points, 980-point k-mesh for the density of states): 75 s on 16 vCPUs (Intel Xeon)."]}}